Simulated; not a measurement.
{"formula": "CuNiSe2", "space_group": "P-1", "property": "Bader charges", "method": {"name": "r²SCAN, with Bader's analysis of the density", "program": "our DFT code", "known_error": "In our tests on over 100 crystals, our DFT code's and VASP's mean charges of an element differed by 0.01 e in the median, and by about 0.3 e at most, in perchlorates, where our DFT code's match a calculation with all the electrons."}, "notes": ["A Bader charge is not an oxidation state: in a salt it's usually smaller, and in an alloy it also counts how the atoms share the space.", "Our own script averages the atoms' charges, and gives any maximum of the density on a bond between two like atoms of a non-metal or metalloid to those atoms.", "Electrons between the atoms, as in an electride, count as an atom's unless the density has a maximum there.", "The remaining notes are on the crystal's structure and ground state.", "Without a U, r²SCAN can turn an insulating sulfide or selenide with moments into a metal, as r²SCAN did GaV₄S₈ in our tests, though most such metals had no gap in HSE06 either."], "caution": "The crystal's structure or ground state is in some doubt; see the notes after the results.", "structure": {"cell": {"a": 3.974, "b": 6.114, "c": 6.201, "alpha": 102.29, "beta": 95.37, "gamma": 99.6}, "sites": [["Cu", "2i", 0.0029, 0.12, 0.203], ["Ni", "2i", 0.3307, 0.5304, 0.2342], ["Se", "2i", 0.1275, 0.2844, 0.8735], ["Se", "2i", 0.4317, 0.7419, 0.6079]], "relaxed_in": "r²SCAN", "starting_structure": "a calculated one from the Alexandria database"}, "values": {"mean_charges_e": {"Cu": 0.42, "Ni": 0.51, "Se": -0.46}, "mean_basin_volumes_Å3": {"Cu": 13.6, "Ni": 11.6, "Se": 23.3}}, "ground_state": {"method": "r²SCAN", "program": "our DFT code", "energy_above_hull_meV_per_atom": 33, "magnetic_order": "antiferromagnetic"}, "notes_on_the_results": {"notes": ["The remaining notes are on the crystal's structure and ground state.", "DFT often gives a metal weak moments that the real one lacks, so this one's may not be real."]}, "run_times": {"this_property": ["Our DFT code, r²SCAN single point with Bader charges (16 atoms, 336 k-points, spin-polarised): 3.0 min on 16 vCPUs (AMD EPYC)."]}}